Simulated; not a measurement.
{"formula": "MgPd7Sb2", "space_group": "I4/mmm", "property": "optical response and colour of a metal", "method": {"name": "r²SCAN", "program": "dft", "known_error": "In our tests on 21 metals, its reflectance near 633 nm missed the measured one by 4 percentage points in the median, but by 19 to 28 in copper, TiN and AuAl₂, and in an earlier test by 38 in VN."}, "notes": ["The spectrum is that of independent particles, without local fields or spin–orbit coupling. The free electrons' damping isn't calculated, but taken as 0.1 eV. The transitions between bands are smeared by 0.1 eV, and their lifetimes, which would smooth peaks and dips, are left out.", "A reflectance is a flat surface's at normal incidence, and the colour is that of its mirror reflection in daylight. They and ε are means over polarisations. The film is free-standing and has that mean ε, and the sunlight is AM1.5G. The sphere is far smaller than the wavelength, and a value for a range is a mean over photon energy.", "The lowest plasmon is taken as the first energy at which ε₁ rises through zero with an ε₂ under 2, or under 5 if that zero is sharp."], "structure": {"cell": {"a": 4.022, "c": 21.753}, "sites": [["Mg", "2a", 0, 0, 0], ["Pd", "2b", 0, 0, 0.5], ["Pd", "4d", 0, 0.5, 0.25], ["Pd", "8g", 0, 0.5, 0.089], ["Sb", "4e", 0, 0, 0.3328]], "relaxed_in": "r²SCAN", "starting_structure": "a calculated one from the Alexandria database"}, "values": {"unscreened_plasma_energy_of_free_electrons_eV": 4.9, "least_unscreened_plasma_energy_over_polarisations_eV": 4.63, "polarisation_of_plasmon_and_onset": "along c", "lowest_plasmon_eV": null, "interband_onset_eV": null, "reflectance_percent": {"450 nm": 56, "550 nm": 60, "633 nm": 63, "650 nm": 64}, "permittivity_at_633_nm": {"ε1": -8.6, "ε2": 20}, "interband_ε2": {"0.5 eV": 88, "0.75 eV": 40, "1 eV": 23, "1.25 eV": 23, "1.5 eV": 28, "2 eV": 19, "3 eV": 11, "5 eV": 5.3}, "plasmonic_quality_−ε1/ε2_at_633_nm": 0.44, "colour_CIELAB": {"L*": 82, "a*": 1, "b*": 4, "C*": 4}, "sunlight_absorbed_by_an_opaque_piece_percent": 36, "daylight_through_a_10_nm_film_percent": 26, "width_of_hyperbolic_range_eV": 0.0, "absorption_of_a_small_sphere_in_water_um2_per_um3": {"400 to 700 nm": 18, "700 to 1350 nm": 5.1}, "mean_interband_ε2_from_800_to_2500_nm": 35}, "ground_state": {"method": "r²SCAN", "program": "dft", "energy_above_hull_meV_per_atom": 51, "magnetic_order": "none"}, "notes_on_the_results": {"notes": ["The free electrons' plasma energy is 4.90 eV (4.6 across c and 5.4 along c). The plasmon is given for light polarised along c, where the crystal conducts best. That polarisation's ε₁ first rises through zero at 8.16 eV, but with an ε₂ of 2.6 that is too damped to count as a plasmon. With such a loss a zero counts only if its width is under a fifth of its energy, and this one's width is 5.82 eV. That polarisation has no plasmon up to 24 eV.", "For light polarised along c, the ε₂ of the transitions between bands is already over 1 at 0.3 eV, the lowest energy that is looked at, so no onset is given.", "At 633 nm, by axis, ε is −5.7 + 20i across c and −14 + 18i along c. Depending on the polarisation, it reflects 60% across c and 70% along c, a contrast of 11 points by the unrounded values.", "The absorption of a small sphere of it in water has no strong, clear peak between 0.5 and 5 eV, but rises to 81 μm² per μm³ by 5 eV. The sphere's plasmon needs ε₁ near −3.5 and a small ε₂.", "From 7.33 eV to 8 eV, the highest that is looked at, ε₁ is negative for one polarisation and positive for another, and that is the widest of several such stretches. But to count as hyperbolic it has to be larger in size than ε₂ in both, and no such range is 0.05 eV wide. Within that stretch it comes nearest at 7.68 eV, where ε is 0.29 + 3.0i across c and −0.45 + 2.8i along c."]}, "run_times": {"this_property": ["r²SCAN single point with independent-particle optics (10 atoms, 324 k-points, 162-point k-mesh for the optics, 172 bands, k·p interpolation between the k-points): 2.2 min on 4 vCPUs (AMD EPYC)."]}}